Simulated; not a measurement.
{"formula": "LaMgIn4O8", "space_group": "R3m", "property": "electric field gradients and quadrupole couplings", "method": {"name": "r²SCAN", "program": "dft", "known_error": "In our tests on 74 crystals, 83 quadrupole couplings of various elements lay typically 10% from the measured ones, and within 25% four times in five, though small ones can be far off."}, "notes": ["The gradients are for atoms at rest. Vzz is the tensor's principal value of largest size. A coupling is the size of eQVzz/h, for the isotope's tabulated quadrupole moment Q (Stone, IAEA, INDC(NDS)-0833, 2021). A site's number counts its element's sites in the structure's order.", "Spin–orbit coupling is left out, which can move the gradients at and beside In. In our tests it moved some heavy elements' by next to nothing, and Bi's in Bi₂Se₃ by over half."], "caution": "Some of these results are doubtful; see the notes after them.", "values": {"sites": {"La": {"Vzz_1e21_V_per_m2": 3.99, "asymmetry": 0.0, "isotope": "139La", "quadrupole_coupling_size_MHz": 19.9, "highest_NQR_line_MHz": 4.26}, "Mg": {"Vzz_1e21_V_per_m2": -0.65, "asymmetry": 0.0, "isotope": "25Mg", "quadrupole_coupling_size_MHz": 3.12, "highest_NQR_line_MHz": 0.936}, "In1": {"Vzz_1e21_V_per_m2": 0.61, "asymmetry": 0.0, "Vzz_axis": "along c (towards a neighbouring O)", "isotope": "115In", "quadrupole_coupling_size_MHz": 11.4, "highest_NQR_line_MHz": 1.9}, "In2": {"Vzz_1e21_V_per_m2": -6.06, "asymmetry": 0.5, "Vzz_axis": "at 44° to its shortest bond (to O)", "isotope": "115In", "quadrupole_coupling_size_MHz": 113, "highest_NQR_line_MHz": 18.5}, "O1": {"Vzz_1e21_V_per_m2": -3.8, "asymmetry": 0.0, "isotope": "17O", "quadrupole_coupling_size_MHz": 2.35, "highest_NQR_line_MHz": 0.705}, "O2": {"Vzz_1e21_V_per_m2": 2.98, "asymmetry": 0.0, "isotope": "17O", "quadrupole_coupling_size_MHz": 1.84, "highest_NQR_line_MHz": 0.553}, "O3": {"Vzz_1e21_V_per_m2": 4.22, "asymmetry": 1.0, "isotope": "17O", "quadrupole_coupling_size_MHz": 2.61, "highest_NQR_line_MHz": 0.692}, "O4": {"Vzz_1e21_V_per_m2": -4.23, "asymmetry": 0.71, "isotope": "17O", "quadrupole_coupling_size_MHz": 2.62, "highest_NQR_line_MHz": 0.727}}}, "structure": {"cell": {"a": 6.588, "c": 15.862}, "sites": [["La", "3a", 0, 0, 0], ["Mg", "3a", 0, 0, 0.3776], ["In", "3a", 0, 0, 0.757], ["In", "9b", 0.1671, 0.8329, 0.2123], ["O", "3a", 0, 0, 0.1439], ["O", "3a", 0, 0, 0.6199], ["O", "9b", 0.1506, 0.8494, 0.4658], ["O", "9b", 0.1905, 0.8095, 0.9585]], "relaxed_in": "r²SCAN", "starting_structure": "a calculated one from the Alexandria database"}, "ground_state": {"method": "r²SCAN", "program": "dft", "energy_above_hull_meV_per_atom": 108, "magnetic_order": "none"}, "notes_on_the_results": {"notes": ["By Löwdin's projections, In1's p orbital along the axis of Vzz holds 0.37 electrons, and the two across it 0.37 each on average; In2's p orbital along the axis of Vzz holds 0.43 electrons, and the two across it 0.40 each on average. These counts move charge from anions to cations, so they compare only between sites with like neighbours, and to about 0.03 electron. In our tests an imbalance of under 0.2 electron followed the gradient poorly.", "At La, Mg, O1, O2, O3 and O4, a coarser mesh of k-points may change the gradient by up to a quarter, or by 0.04 × 10²¹ V/m² where it is small.", "Where the asymmetry is near 1, Vzz's sign and axis say little.", "The remaining notes are on the crystal's structure and ground state.", "The ground state's Fermi level lies about 2.1 eV above a gap of about 1.4 eV, with 1 electron between them for every 14 atoms, and about 0.6 eV below a gap of about 0.4 eV, with 1 hole between them for every 14 atoms."]}, "run_times": {"this_property": ["r²SCAN single point with electric field gradients (14 atoms, 1,024 k-points): 17 s on 16 vCPUs (AMD EPYC).", "r²SCAN single point with electric field gradients (14 atoms, 8×8×8 k-mesh): 34 s on 4 vCPUs (AMD EPYC).", "r²SCAN single point (14 atoms, 8×8×8 k-mesh): 47 s on 4 vCPUs (AMD EPYC).", "Together these used 9.9 vCPU-minutes."]}}